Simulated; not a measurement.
{"step": "Cu(iPr-amd)* → Cu* + iPr-amd*", "abbreviations": {"iPr-amd": "N,N'-diisopropylacetamidinate, C8H17N2"}, "face": "Cu(111)", "about": "Part of a network of reactions for the thermal atomic layer deposition of Cu on itself. The slab was cut from the crystal at rev-vdW-DF2's lattice (a = 3.608 Å), and is 6.2 Å thick, with its lowest 50% of atoms held. In rev-vdW-DF2's tests of this slab with Cl, CO and an adatom, a finer k-mesh than the energies' moved an energy of adsorption by up to 0.02 eV (1.4%), a wider cell (where the site was the same) by 0.03 eV (2.2%), and more held layers by 0.04 eV (3.0%), where the percentages are of those energies' mean size.", "method": "Plane-wave PAW DFT in our DFT code. rev-vdW-DF2 made the structures and vibrations, from starts that learned potentials proposed, and r²SCAN+rVV10, optB88-vdW and RPBE are single points on those structures. optB88-vdW is close kin to rev-vdW-DF2, so their agreement shows little, and RPBE has no dispersion, so it binds large fragments too weakly. A star marks what is adsorbed. Each fragment is alone in its cell on a clean face, where a film that grows is crowded and rough. Energies are electronic, with no zero-point energy unless they say so. The slab is Cu100, with its lowest 50 atoms held, in a cell of 1.41 nm² by 25 Å, with a dipole correction. Its k-mesh is 2×2 shifted for structures and 3×3 shifted for energies, which are extrapolated from a Gaussian smearing of 0.2 eV. Each energy had a search for lower electronic states. rev-vdW-DF2's also tested for a magnet, and the other methods have spin only where it found one. Wavenumbers are with the slab held still, so by the reduced mass the stretch of a bond to one of its atoms is too low, by up to about half where that atom is much the lighter. Reactants and products are each at their lowest found, and apart, from runs that aren't among those timed here. For a metal complex that any cycle doses, a whole silane, H2, O2, O3 and N2O, that is only among the forms in which it lands from the gas. Free molecules and solids were relaxed in rev-vdW-DF2 too, in cells and meshes of their own, and each method has one cutoff for them and the slab. Atoms count as bonded within 1.22 times the sum of their covalent radii plus 0.1 Å, and hollows of different stacking aren't told apart.", "search": "The learned potential PET-MAD began 32 scans, and refined the lowest, which it also tried at 24 other places. Another learned potential climbed from 32 copies of the lowest tops. DFT tried 2 of the lowest paths, and a lower one may exist. Moves between sites and conformers are taken to be faster than the step. One calculator jumped between all these structures, which is the likely cause of any warning on its trajectory's energy.", "known_errors": ["Against 15 barriers of small molecules on Ru, Rh, Ir and NiAl, derived from measurements (three are those of functionals that match molecular beams, one of them RPBE), the mean absolute error was 0.41 eV (46% of the mean size) in rev-vdW-DF2, 0.50 (55%) in r²SCAN+rVV10, 0.35 (39%) in optB88-vdW and 0.16 (18%) in RPBE. On average rev-vdW-DF2 put the 7 from the gas 0.56 eV (77%) too low, the 5 splittings on the surface 0.29 eV (31%) too low and the 3 recombinations 0.28 eV (22%) too high. In rev-vdW-DF2, 29 differences between them of over 0.2 eV (0.87 on average) were 58% off, and 86% had the right sign. So rev-vdW-DF2 missed our pass mark (0.2 eV and 25%, with differences under 50% off and 85% right in sign). RPBE met it. Trends between faces are barely tested. No measured case had a halogen, a precursor or a large ligand, or was on Mo or a silicide.", "In all 26 whole reactions that were checked against tabulated enthalpies (of metal halides, carbonyls and RuO₄), all four methods put the way from the gaseous precursor to the film too far uphill, by a mean 1.6 to 1.9 eV a molecule (47% to 57% of the mean size). Their spread doesn't show this error, and how it's shared among the steps is unknown.", "A random 162 steps were searched again on PET-MAD alone, about three times as hard and from another seed. In rev-vdW-DF2 its top was over 0.1 eV lower (about 14% of a typical barrier) in 24, and that much higher in 11. Only 10 of the lower ones were converged saddles that lead to the products, and those were at most 0.5 eV lower.", "As a test of the program alone, VASP made r²SCAN+rVV10 single points on the same structures for 1099 steps of smaller fragments without spin. Its barriers differed from our DFT code's by a mean 0.004 eV (0.6% of their mean size), and by at most 0.03."], "outcome": "The top is a saddle that was converged on DFT's forces, with a negative curvature along its mode. DFT relaxations from its two sides gave the structures before and after it. Those could stop at 0.05 eV/Å, so either may be a shelf and no true minimum.", "top_above_the_reactants_eV": {"rev-vdW-DF2": 0.39, "r²SCAN+rVV10": 0.37, "optB88-vdW": 0.4, "RPBE": 0.73, "range": "0.36 eV, 76% of their mean size (0.03 eV without RPBE)"}, "top_above_the_free_molecule_eV": {"rev-vdW-DF2": -2.55, "r²SCAN+rVV10": -3.2, "optB88-vdW": -2.72, "RPBE": -0.44, "range": "2.76 eV, 124% of their mean size (0.65 eV without RPBE)", "signs": "agree"}, "reaction_energy_eV": {"rev-vdW-DF2": 0.18, "r²SCAN+rVV10": 0.2, "optB88-vdW": 0.2, "RPBE": 0.36, "range": "0.18 eV, 77% of their mean size (0.02 eV without RPBE)", "signs": "agree"}, "rates": {"about": "By transition-state theory, at kT/h over the highest in free energy of the top and the two sides, with no tunnelling, diffusion or count of equivalent paths. Where two fragments meet, a constant is per site, and is to be multiplied by both coverages. The adsorbate's atoms vibrate harmonically on a rigid slab, with imaginary modes and those under 50 cm⁻¹ raised to that, which understates the entropy of what is loosely bound.", "°C": [200, 300, 400], "forward": {"rev-vdW-DF2_zero_point_change_to_the_top_eV": -0.02, "rev-vdW-DF2_prefactor_over_the_top_at_300_°C_per_s": "1.3e+12", "log10_rate_constant_per_s": {"rev-vdW-DF2": [8.2, 8.9, 9.4], "r²SCAN+rVV10": [8.4, 9.0, 9.5], "optB88-vdW": [8.0, 8.8, 9.3], "RPBE": [4.5, 5.8, 6.8], "range": [3.9, 3.2, 2.7], "range_without_RPBE": [0.4, 0.2, 0.2]}}, "backward": {"rev-vdW-DF2_zero_point_change_to_the_top_eV": -0.01, "rev-vdW-DF2_prefactor_over_the_top_at_300_°C_per_s": "1.1e+12", "log10_rate_constant_per_s": {"rev-vdW-DF2": [10.0, 10.3, 10.6], "r²SCAN+rVV10": [10.4, 10.7, 10.9], "optB88-vdW": [10.0, 10.4, 10.6], "RPBE": [8.2, 8.8, 9.3], "range": [2.2, 1.9, 1.6], "range_without_RPBE": [0.4, 0.4, 0.3]}}, "from_the_gas": {"about": "Of an ideal gas that is trapped at every collision, and then either leaves or takes this step, on 15 sites a nm².", "collisions_per_site_and_s_at_10_Pa": [5600.0, 5100.0, 4700.0], "log10_chance_per_collision": {"rev-vdW-DF2": [0.0, 0.0, 0.0], "r²SCAN+rVV10": [0.0, 0.0, 0.0], "optB88-vdW": [0.0, 0.0, 0.0], "RPBE": [-2.9, -3.6, -4.0], "range": [2.9, 3.6, 4.0], "range_without_RPBE": [0.0, 0.0, 0.0]}}}, "in_rev-vdW-DF2": {"apart": {"Cu(iPr-amd)*": "Cu to 3 Cu; N to 1 Cu", "Cu*": "Cu to 3 Cu", "iPr-amd*": "N to 1 Cu (×2)"}, "along_the_path": {"before": {"eV_against_the_top_on_the_structures_mesh": -0.3, "parting_Cu1–N18_Å": 2.01, "bonded": "Cu to 4 Cu; N to 1 Cu (×2)"}, "top": {"eV_against_the_top_on_the_structures_mesh": 0.0, "parting_Cu1–N18_Å": 3.59, "bonded": "Cu to 4 Cu; N to 1 Cu (×2)"}, "after": {"eV_against_the_top_on_the_structures_mesh": -0.07, "parting_Cu1–N18_Å": 4.14, "bonded": "Cu to 3 Cu; N to 1 Cu (×2)"}}, "at_the_top": {"bonds_to_the_slab_Å": {"Cu1–Cu(s)": [2.31, 2.33, 2.75, 2.78], "N7–Cu(s)": [1.98], "N18–Cu(s)": [2.02]}, "own_bonds_Å": {"C2–C6": 1.52, "C6–N7": 1.33, "N7–C8": 1.48, "C8–C10": 1.53, "C8–C14": 1.53, "C6–N18": 1.34, "N18–C19": 1.48, "C19–C21": 1.52, "C19–C25": 1.53}, "bader_charge_e": -0.46, "bader_charges_e": {"Cu1": 0.0, "C2": 0.02, "C6": 1.01, "N7": -1.1, "C8": 0.34, "C10": 0.02, "C14": 0.02, "N18": -1.08, "C19": 0.36, "C21": 0.01, "C25": 0.01}, "work_function_eV": {"clean": 5.04, "with_it": 3.94}, "d_band_centre_of_the_bonded_atoms_when_clean_eV": -2.45, "largest_move_of_a_slab_atom_Å": 0.32, "wavenumbers_cm-1": "41i 35 40 55 73 84 104 115 140 145 157 160 178 181 210 229 239 280 287 324 331 384 415 433 456 494 501 573 678 769 807 861 874 891 905 925 925 989 1002 1027 1083 1105 1112 1123 1151 1164 1254 1278 1291 1323 1336 1344 1345 1348 1365 1373 1390 1409 1412 1414 1419 1426 1427 1444 1445 1466 1476 2668 2787 2847 2924 2931 2952 2956 2959 2982 2987 2991 3005 3008 3010 3012 3015 3150", "structure_Å": "Cu1 0.00 0.00 1.82; C2 2.63 -2.68 4.38; H3 2.12 -3.57 4.71; H4 3.67 -2.74 4.74; H5 2.15 -1.81 4.87; C6 2.60 -2.52 2.86; N7 1.95 -3.41 2.12; C8 1.15 -4.51 2.70; H9 0.71 -5.00 1.80; C10 1.97 -5.64 3.34; H11 2.83 -5.90 2.70; H12 2.35 -5.41 4.35; H13 1.34 -6.54 3.42; C14 -0.08 -4.07 3.49; H15 0.15 -3.66 4.48; H16 -0.75 -4.93 3.63; H17 -0.63 -3.31 2.92; N18 3.24 -1.47 2.31; C19 4.06 -0.63 3.20; H20 3.67 -0.72 4.22; C21 3.95 0.86 2.90; H22 2.90 1.18 2.77; H23 4.52 1.14 1.98; H24 4.40 1.45 3.71; C25 5.52 -1.09 3.23; H26 5.98 -0.94 2.23; H27 5.60 -2.15 3.47; H28 6.10 -0.50 3.96; Cu(s) -0.69 1.12 -0.08; Cu(s) 0.65 -1.22 -0.06; Cu(s) 1.85 1.03 0.05; Cu(s) -1.87 -1.12 0.09; Cu(s) 1.94 -3.40 0.14; Cu(s) 3.24 -1.17 0.31"}}, "notes": ["Whatever has over nine atoms other than H is in a wider cell than the rest. Each energy is taken against its own cell's clean slab."], "run_times": ["a search for a fragment's poses with the learned potential PET-MAD (128 atoms): 1,737 s on 16 vCPUs (AMD EPYC).", "a search for a step's saddles with the learned potential PET-MAD (128 atoms): 3,457 s on 16 vCPUs (AMD EPYC).", "rev-vdW-DF2 search for a saddle and its ends in our DFT code, with the learned potential PET-MAD choosing the steps (128 atoms): 2,116 s on 16 vCPUs (Intel Xeon).", "rev-vdW-DF2 relaxation of a slab in our DFT code (100 atoms): 52 s on 16 vCPUs (AMD EPYC).", "rev-vdW-DF2 single point on a slab in our DFT code, with a search for lower electronic states, 3 runs (100 to 128 atoms): 39 to 812 s each on 16 vCPUs (AMD EPYC, Intel Xeon).", "r²SCAN+rVV10 single point on a slab in our DFT code, with a search for lower electronic states, 2 runs (100 to 128 atoms): 264 to 322 s each on 16 vCPUs (AMD EPYC).", "optB88-vdW single point on a slab in our DFT code, with a search for lower electronic states, 2 runs (100 to 128 atoms): 194 to 320 s each on 16 vCPUs (Intel Xeon).", "RPBE single point on a slab in our DFT code, with a search for lower electronic states, 2 runs (100 to 128 atoms): 118 to 171 s each on 16 vCPUs (Intel Xeon).", "searches for saddles and their ends with a learned potential, and not DFT (128 atoms): 19 s on one shared H100.", "rev-vdW-DF2 force constants of an adsorbate by finite differences in our DFT code, 5 runs (128 atoms): 1,001 to 2,056 s each on 16 vCPUs (AMD EPYC, Intel Xeon)."]}